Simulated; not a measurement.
{"film": "amorphous In–Ga–Zn oxide (In:Ga:Zn = 1:1:4)", "defect": "one added O", "series": "Added O atoms in amorphous In–Ga–Zn oxide (In:Ga:Zn = 1:1:4), from site to site", "method": "Plane-wave PAW DFT in our DFT code, at the one k-point (¼, ¼, ¼) and at the film's own fixed lattice. r²SCAN found the structures, with the middle of a smooth cutoff at 330 eV in the searches and then at 540 eV. HSE06, DD-PBE0 and HISS are single points at those structures, at 510 eV. DD-PBE0 has 1/ε∞ = 0.272 of exact exchange, by the film's calculated ε∞, and HISS is a double range-separated hybrid. An even number of electrons was relaxed without spin, and then tested for a lower magnetic state in r²SCAN, but in the hybrids only at a peroxide's saddles with a narrow gap. \"HSE06, relaxed\" is no single point, but has each structure converged again in HSE06. At each charge DFT relaxed starting structures about the site. Where a first round of those gave a form of the wanted sort, with an even number of electrons, a learned potential proposed more. The lowest form of that sort was taken, which needn't be the lowest in the cell. Where hops were searched, it then settled, step by step, into any lower minimum that it reaches with its charge kept, either over less than 0.2 eV or, if that minimum is no hop away, by a way no higher than its lowest hop. The film wasn't annealed about it. At −2 the added O is an oxide ion like the rest, and is taken to be the one that is left over when all O are matched to the perfect film's sites by the least movement. At 0 two O are bonded, as a peroxide. The first starts lay within about 3.5 Å of the chosen O, and were followed wherever they relaxed to. The charge −1, which has one hole within 4.2 Å of the added O, was searched from their forms. A single hole counts as trapped if two atoms have at least 0.45 of its spin in r²SCAN, by Hirshfeld's moments. r²SCAN tends to spread a hole, and to distort the film too little about it. It may find none where a hybrid would, and the hybrids' single points may bind one too weakly. That, or a missed form, would make the correlation energy U too low. So a hole was also relaxed in HSE06 directly, with the metals pushed back from one O near the defect, and the spin set there. It began from r²SCAN's lowest minimum, or from the form with no hole, and r²SCAN's starts may include its result. In \"HSE06, relaxed\", levels and comparisons between sites take the lower of the two forms, unless that hole went over 4.2 Å away. Where it's over 0.1 eV the lower, those comparisons leave out the other methods' values that involve this charge, as a film's means always do. They leave out those values in every method where HSE06's hole didn't stay at the defect, and r²SCAN's lies over 0.2 eV above one that spread or went elsewhere. A formation energy has the Fermi level at the same method's conduction edge, counts O from ½O₂ at rest, and has Kumagai and Oba's correction for a charge's images. A level (q/q′) is the Fermi level at which those charges' lowest forms tie. Unless they say otherwise, levels are counted from the same method's conduction edge in the perfect cell, with its atoms at rest, so a positive one is in the band. The valence edge is that cell's highest filled level, and a level under it means that the holes would rather be in the band. Two charges' forms may lie at different places, and what is calculated from both then includes the energy of that move. The edges are from a 2×2×2 mesh through Γ. Electrons that spread over more than a quarter of the atoms are the band's, and give no value. Atoms' charges and spins, lengths and harmonic wavenumbers are r²SCAN's, the last with all but the defect's own atoms held. A free energy adds the ideal gases, those atoms' modes and an O₂'s spin states, less the chosen O's three modes for each O of the film that those atoms include or replace, and no other change in the film's vibrations or edges. To see whether the glass itself had relaxed, each of r²SCAN's forms was undone and relaxed, which can miss a gain. A form one hop away wasn't, and may include one. It's the end of a hop that was recorded, and others may end lower. In, Ga and Zn count as bonded to O, F or N within 2.65, 2.35 and 2.5 Å, and to Cl within 0.35 more. Two anions are bonded within 2.1 Å, or 2.3 with Cl. A metal's count of O leaves out an added O₂. Its bond to O is broken or made if it passes that length by 0.15 Å on both sides. Coordinates are in Å from the middle of the defect's anions, or from the O that has most of a lone hole, as are a form's distances to the chosen site and to other forms. The film's change leaves out any atom that is added or taken out, with its bonds.", "film's_making": "The film is modelled by 6 cubic, periodic and stoichiometric cells of 156 atoms, with no surface and no hydrogen of their own. A learned potential cooled each from a melt, at 10 K/ps from 1,900 to 700 K, at no pressure. 2 more of this film's cells were dropped for beginning to crystallise. r²SCAN relaxed the cells to zero pressure, though a cube keeps a shear stress of about 1 GPa, and aged them: it put a vacancy (neutral, and +2) or a proton at each O, or a hydride beside each metal atom, relaxed, undid that and relaxed again, and kept any form that was over 0.04 eV lower with no O–O or metal–metal bond. A wider search can still find lower ones. A sputtered or ALD film isn't made so, and its structure may differ.", "known_errors": "At 30 sites of ten such defects in three compositions, r²SCAN's search was repeated with up to twice the starts and other random shakes. Of their 55 forms, 51 kept their energy within 0.05 eV. The other four differed by 0.3 to 0.5 eV (20 to 35% of r²SCAN's mean gap), two each way, so a search can miss a lower form. In cells four times as large, relaxed again in r²SCAN at the lower cutoff and with no new search, 55 formation energies moved by 0.13 eV, and 39 levels by 0.12 (root mean squares; both about 9% of that gap). Those of charged added O, of two holes and of two trapped electrons moved by up to 0.5. At the same structures, 16 r²SCAN levels differed in VASP by 0.04 eV, and 47 formation energies by 0.08 (root mean squares; 3 and 6% of that gap). From each method's conduction edge, 27 two-electron levels of added O, and of N, F or Cl in an O's place, lay on average 0.60 eV higher in r²SCAN than in the RPA with G₀W₀'s edge, and 0.42 higher in HSE06 (20 and 14% of G₀W₀'s gap). DD-PBE0's and HISS's differed from the RPA's by 2 and 4% of it (root mean squares).", "lab_check": "No energy or level of this defect in an amorphous film was compared with a measurement, so those and their trends with composition are unchecked. We found no sound measured energy of a peroxide of In, Ga or Zn. In crystals, the enthalpies of making Li₂O₂, SrO₂ and BaO₂ from their metals' oxides and O₂ were compared with measured ones, at 298 K and with r²SCAN's harmonic modes. HSE06's were too high by 0.29 eV for each added O (a root mean square; 49% of their size), which misses our bar of 0.2 eV, DD-PBE0's by 49%, HISS's by 41% and r²SCAN's by 27%. HSE06's changes between metals were off by 17% of the measured changes, within our bar of 50%. HSE06's gap of amorphous InGaZnO₄ is 21% under measured ones, and DD-PBE0's and HISS's are 8 to 9% over.", "cell": {"atoms": "In12 Ga12 Zn48 O84", "side_Å": 12.52, "film's_density_g/cm³": 5.7}, "site": "cell 4, site 118, an O that was chosen at random, apart from its cell's others", "cell's_gap_eV": {"r²SCAN": 1.25, "HSE06": 2.41, "DD-PBE0": 3.32, "HISS": 3.31, "HSE06, relaxed": 2.46}, "calculated_static_permittivity_in_the_correction": 12.2, "charges": [{"charge": "0", "starting_structures": "39", "it_is": "a peroxide ion", "bonds": ["O–O at 1.478 Å"], "its_anions": [{"atom": "O", "its_metals_(and_how_many_O_each_has)": "Ga at 1.87 Å (4 O), Zn at 2.01 Å (4 O)", "Bader_charge_e": -0.73}, {"atom": "O", "its_metals_(and_how_many_O_each_has)": "In at 2.10 Å (6 O), Ga at 2.16 Å (5 O)", "Bader_charge_e": -0.67}], "from_the_chosen_site_Å": 2.64, "film's_change": {"furthest_move": "Zn by 0.81 Å", "move_over_0.5_Å": "3 Zn and 2 O", "bonds_broken": "1 In–O and 3 Zn–O", "bonds_made": "2 Zn–O"}, "atoms_within_3.5_Å_xyz": "O 0.04 -0.54 -0.51; O -0.04 0.54 0.51; Ga -1.76 -0.66 -1.01; In 0.86 -0.22 2.24; Zn 1.58 -1.80 -0.78; Ga 1.24 2.25 0.20; O 1.45 1.83 -1.55; O -2.03 1.00 -1.65; Zn -0.36 1.61 -2.30; O 2.37 -1.29 0.92; O 2.36 1.37 1.49; O -2.85 -1.44 0.21; O -1.51 -2.11 -2.12; O -0.18 3.36 0.58", "its_own_atoms'_wavenumbers_cm⁻¹": [892, 619, 466, 312, 257, 181], "formation_energy_eV": {"r²SCAN": 1.03, "HSE06": 1.27, "DD-PBE0": 1.27, "HISS": 1.29, "HSE06, relaxed": 1.26}, "to_add_for_a_free_energy_eV": {"against": "0.2 bar of O₂"}}, {"charge": "−1", "starting_structures": "10, of which 10 spread the hole over many atoms", "no_form_in_r²SCAN": "r²SCAN found none here.", "the_hole_as_it_relaxed_in_HSE06_directly,_with_that_method's_lengths_and_spins": {"its_anions": [{"atom": "O", "its_metals_(and_how_many_O_each_has)": "Zn at 1.92 Å (5 O), Zn at 1.99 Å (4 O), Zn at 2.04 Å (5 O), In at 2.21 Å (5 O)"}], "atoms_with_at_least_0.1_of_the_hole's_spin": [{"atom": "O", "its_metals_(and_how_many_O_each_has)": "Zn at 1.94 Å (4 O), Zn at 1.95 Å (4 O), Zn at 2.03 Å (5 O), Zn at 2.16 Å (5 O)", "spin": 0.46, "is_the_defect's_own_atom": false}, {"atom": "O", "its_metals_(and_how_many_O_each_has)": "Zn at 1.95 Å (4 O), Zn at 2.01 Å (4 O), Zn at 2.11 Å (5 O), In at 2.30 Å (6 O)", "spin": 0.23, "from_the_first_Å": 2.67, "is_the_defect's_own_atom": false}], "from_the_chosen_site_Å": 5.83, "from_the_other_charges'_forms_Å": {"0": 4.9, "−2": 0.0}, "film's_change": {"furthest_move": "Zn by 1.67 Å", "move_over_0.5_Å": "3 Zn, 5 O, 3 Ga and 1 In", "bonds_broken": "1 In–O, 3 Ga–O and 6 Zn–O", "bonds_made": "4 Ga–O and 4 Zn–O"}, "formation_energy_eV": {"HSE06, relaxed": -0.17}}}, {"charge": "−2", "starting_structures": "39", "it_is": "an oxide ion", "its_anions": [{"atom": "O", "its_metals_(and_how_many_O_each_has)": "Zn at 1.92 Å (5 O), Zn at 1.99 Å (4 O), Zn at 2.04 Å (4 O), In at 2.22 Å (5 O)", "Bader_charge_e": -1.29}], "from_the_chosen_site_Å": 5.86, "film's_change": {"furthest_move": "Zn by 1.67 Å", "move_over_0.5_Å": "3 Zn, 5 O and 3 Ga", "bonds_broken": "1 In–O, 3 Ga–O and 6 Zn–O", "bonds_made": "4 Ga–O and 3 Zn–O"}, "atoms_within_3.5_Å_xyz": "O 0.00 0.00 0.00; Zn -0.11 -1.85 -0.51; Zn 1.33 1.22 0.84; Zn -1.55 -0.13 1.32; In 0.42 0.90 -1.98; O 0.52 -1.17 -2.49; O -1.73 -2.12 0.78; O 2.27 1.44 -0.96; O 0.35 2.84 0.61; O -1.62 1.14 -2.23; O 0.78 -2.41 1.75; O -0.59 -0.07 3.05; Ga 0.94 -0.99 2.93; O 2.18 0.38 2.42; O -2.57 1.47 1.70", "its_own_atoms'_wavenumbers_cm⁻¹": [551, 447, 328], "formation_energy_eV": {"r²SCAN": -1.78, "HSE06": -1.94, "DD-PBE0": -2.71, "HISS": -2.73, "HSE06, relaxed": -1.97}, "of_which_the_images'_correction_in_r²SCAN_eV": 0.36, "to_add_for_a_free_energy_eV": {"against": "0.2 bar of O₂"}}], "between_the_charges'_forms_in_r²SCAN_Å": {"0 and −2": 4.9}, "levels_from_the_conduction_edge_eV": {"(0/−2)": {"r²SCAN": -1.41, "HSE06": -1.6, "DD-PBE0": -1.99, "HISS": -2.01, "HSE06, relaxed": -1.62}, "(0/−1)": {"HSE06, relaxed": -1.43}, "(−1/−2)": {"HSE06, relaxed": -1.8}}, "those_levels_over_the_valence_edge_eV": {"(0/−2)": {"r²SCAN": -0.16, "HSE06": 0.81, "DD-PBE0": 1.33, "HISS": 1.3, "HSE06, relaxed": 0.84}, "(0/−1)": {"HSE06, relaxed": 1.03}, "(−1/−2)": {"HSE06, relaxed": 0.65}}, "correlation_energy_U,_the_second_electron's_level_less_the_first's_eV": {"HSE06, relaxed": -0.37}, "stablest_of_these_charges_at_the_conduction_edge,_before_any_hop": {"r²SCAN": "−2", "HSE06": "−2", "DD-PBE0": "−2", "HISS": "−2", "HSE06, relaxed": "−2"}, "those_methods_agree_on_it": true, "notes": ["At charge 0, the film doesn't go back once the defect is undone, but in r²SCAN stays 0.18 eV over where it began.", "At charge −2, the film doesn't go back once the defect is undone, but in r²SCAN stays 0.33 eV over where it began.", "In r²SCAN the level (0/−2) is under the valence edge, so that charge's holes would rather be in the band."], "note_on_the_runs": "A run of rough relaxations has up to four, with the time of all and the steps of the longest.", "run_times": ["rough r²SCAN relaxations of a search, in our DFT code, 34 runs (156 to 157 atoms): 104 to 3,167 s each on 4 vCPUs (AMD EPYC, Intel Xeon).", "relaxations with a learned potential, and not DFT, 2 runs (157 atoms): 4 to 6 s each on one shared H100.", "r²SCAN relaxation and single point, in our DFT code, 4 runs (156 to 157 atoms): 166 to 504 s each on 8 vCPUs (AMD EPYC, Intel Xeon).", "single points in HSE06, DD-PBE0, HISS, with the search for lower states, in our DFT code, 2 runs (157 atoms): 39 to 61 s each on one H100.", "HSE06 relaxation and single point, in our DFT code, 3 runs (157 atoms): 22 to 61 s each on one H100.", "r²SCAN force constants by finite differences, in our DFT code, 3 runs (156 to 157 atoms): 222 to 1,574 s each on 8 vCPUs (AMD EPYC, Intel Xeon).", "the molecule O₂ in each method, in our DFT code (2 atoms): 50 s on one H200.", "rough r²SCAN relaxations of a search, in our DFT code (156 atoms): 9 s on one H200.", "r²SCAN relaxation and single point, in our DFT code (156 atoms): 16 s on one H200.", "single points in HSE06, DD-PBE0, HISS, with the search for lower states, in our DFT code (156 atoms): 35 s on one H200.", "HSE06 relaxation and single point, in our DFT code (156 atoms): 25 s on one H200.", "single points in r²SCAN, HSE06, DD-PBE0, HISS, with the search for lower states, in our DFT code (156 atoms): 97 s on one H200.", "single points in HSE06, with the search for lower states, in our DFT code (156 atoms): 31 s on one H200."]}